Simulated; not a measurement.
{"formula": "CaLa4N4", "space_group": "I4/m", "property": "band gap", "method": {"name": "HSE06, without phonons or spin–orbit coupling", "program": "dft", "known_error": "In our tests HSE06 left no gap in two magnets that are measured to have one of about 1 eV or more."}, "notes": ["The calculation keeps the crystal's symmetry, so it could miss a gap that needs orbitals or charges to order, or atoms to pair.", "The remaining notes are on the crystal's structure and ground state.", "r²SCAN can give a metal moments that are too large, or that the real one lacks, and can choose the wrong order."], "caution": "The crystal's structure or ground state is in some doubt; see the notes after the results.", "values": {"band_gap_eV": 0.0}, "structure": {"cell": {"a": 8.291, "c": 5.327}, "sites": [["Ca", "2a", 0, 0, 0], ["La", "8h", 0.184, 0.385, 0], ["N", "8h", 0.0947, 0.7019, 0]], "relaxed_in": "r²SCAN", "starting_structure": "a calculated one from the Alexandria database"}, "ground_state": {"method": "r²SCAN", "program": "dft", "energy_above_hull_meV_per_atom": 33, "band_gap_eV": 0.0, "magnetic_order": "ferromagnetic", "kind_of_order_is_decided_in_this_method": false}, "notes_on_the_results": {"notes": ["Neither spin has a gap at the Fermi level in HSE06.", "The remaining notes are on the crystal's structure and ground state.", "The magnetic order is undecided, since a rougher run with opposed spins, which are slight within the atomic spheres, ended near or below parallel spins and wasn't followed up."]}, "run_times": {"this_property": ["HSE06 single point with band energies (9 atoms, 5×5×5 k-mesh, bands at 9 k-points, spin-polarised): 44 s on 16 vCPUs (AMD EPYC)."]}}